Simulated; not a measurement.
{"formula": "BaWO4", "space_group": "P2_1/c", "property": "Bader charges", "method": {"name": "r²SCAN, with Bader's analysis of the density", "program": "our DFT code", "known_error": "In our tests on over 100 crystals, our DFT code's and VASP's mean charges of an element differed by 0.01 e in the median, and by about 0.3 e at most, in perchlorates, where our DFT code's match a calculation with all the electrons."}, "notes": ["Sites are numbered by element in the order of the structure's list, and are given only where an element's atoms differ by 0.05 e or more.", "A Bader charge is not an oxidation state: in a salt it's usually smaller, and in an alloy it also counts how the atoms share the space.", "Our own script averages the atoms' charges, and gives any maximum of the density on a bond between two like atoms of a non-metal or metalloid to those atoms.", "The values leave out spin–orbit coupling.", "The remaining notes are on the crystal's structure and ground state.", "A crystal with this formula and space group has been made, but this one began from another, predicted structure, and needn't have the same arrangement of atoms.", "A real form can lie above another if it is made at high pressure or temperature. DFT can also misrank two forms, as r²SCAN puts rutile above anatase, and hcp Co above bcc.", "In a wide-gap oxide of Ti, V, Nb, Ta, Mo or W, the gap in r²SCAN is typically 0 to 15% below the measured edge of absorption, by our tests."], "caution": "The crystal's structure or ground state is in some doubt; see the notes after the results.", "values": {"mean_charges_e": {"Ba": 1.66, "W": 3.06, "O": -1.18}, "charges_of_unlike_sites_e": {"O1": -1.27, "O2": -1.16, "O3": -1.14, "O4": -1.21, "O5": -1.18, "O6": -1.16, "O7": -1.25, "O8": -1.08}, "mean_basin_volumes_Å3": {"Ba": 23.6, "W": 9.2, "O": 14.1}}, "structure": {"cell": {"a": 7.513, "b": 7.167, "c": 14.76, "beta": 116.26}, "sites": [["Ba", "4e", 0.0003, 0.154, 0.3426], ["Ba", "4e", 0.4969, 0.063, 0.8538], ["W", "4e", 0.0111, 0.6564, 0.4186], ["W", "4e", 0.4271, 0.0544, 0.5839], ["O", "4e", 0.1236, 0.5736, 0.5746], ["O", "4e", 0.1436, 0.2487, 0.2056], ["O", "4e", 0.178, 0.5233, 0.3876], ["O", "4e", 0.2237, 0.2264, 0.5467], ["O", "4e", 0.1606, 0.6357, 0.974], ["O", "4e", 0.38, 0.5857, 0.1719], ["O", "4e", 0.4224, 0.1352, 0.4465], ["O", "4e", 0.3737, 0.6882, 0.8299]], "relaxed_in": "r²SCAN", "starting_structure": "a calculated one from the Alexandria database"}, "ground_state": {"method": "r²SCAN", "program": "our DFT code", "energy_above_hull_meV_per_atom": 35, "magnetic_order": "none"}, "notes_on_the_results": {"notes": ["The remaining notes are on the crystal's structure and ground state.", "The crystal's relaxation moved far from the starting structure.", "The crystal lies 35 meV per atom above another structure of this formula, one from the Materials Project in space group I4_1/a."]}, "run_times": {"this_property": ["Our DFT code, r²SCAN single point with Bader charges (48 atoms, 60 k-points): 99 s on 16 vCPUs (Intel Xeon)."]}}